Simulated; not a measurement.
{"step": "MoO2* → MoO* + O*", "covered_by": "O*, 15 in the cell, or 12.1 a nm²", "face": "tetragonal MoSi₂(112)", "about": "Part of a network of reactions for the thermal atomic layer deposition of MoSi2 on itself. The slab was cut from the crystal at rev-vdW-DF2's lattice (a = 3.215, c = 7.867 Å), and is 8.3 Å thick, with its lowest 57% of atoms held and Si outermost. In rev-vdW-DF2 it had the lowest surface energy of 19 endings of 9 low-index faces that aren't polar, each in its smallest cell, at chemical potentials midway between those of the film's equilibria with its two neighbouring solids. In rev-vdW-DF2's tests of this slab with Cl, CO and an adatom, a finer k-mesh than the energies' moved an energy of adsorption by up to 0.02 eV (1.8%), a wider cell (where the site was the same) by 0.03 eV (2.3%), and more held layers by 0.09 eV (7.4%), where the percentages are of those energies' mean size. Its outer atoms shift off their symmetric places, in patterns that lie within 0.02 eV a cell of one another. The film is taken to be this form of the crystal, though it may grow in another, or be amorphous.", "method": "Plane-wave PAW DFT in our DFT code. rev-vdW-DF2 made the structures and vibrations, from starts that learned potentials proposed, and r²SCAN+rVV10, optB88-vdW and RPBE are single points on those structures. optB88-vdW is close kin to rev-vdW-DF2, so their agreement shows little. RPBE has no dispersion, so it binds large fragments too weakly, to the slab and to each other. A star marks what is adsorbed. Energies are electronic, with no zero-point energy unless they say so. PET-MAD ran with D3 dispersion. The slab is Mo24Si60, with its lowest 48 atoms held, in a cell of 1.24 nm² by 25 Å, with a dipole correction. Its k-mesh is 2×2 shifted for structures and 3×3 for energies, which are extrapolated from a Gaussian smearing of 0.2 eV. Each energy had a search for lower electronic states. rev-vdW-DF2's also tested for a magnet, and the other methods have spin only where it found one. In a bond or a structure the slab's atoms are marked (s) and the layer's (l), and z is from the slab's highest atom under the layer alone. Atoms count as bonded within 1.22 times the sum of their covalent radii plus 0.1 Å, and hollows of different stacking aren't told apart. Wavenumbers are with the slab held still, so by the reduced mass the stretch of a bond to one of its atoms is too low, by up to about half where that atom is much the lighter. The layer is held still too, so the stretch of a heavy atom's bond to one of its light atoms can be several times too low. The layer's copies are spectators, and whatever the equation names is added to them. Every structure has that same count, which stay whole on the slab but are arranged anew, and its energy is taken against the layer alone, as its own search arranged it, which needn't be the lowest way. What is added can squeeze the spectators into the rest of a small cell, which can cost more than on a wide face at this coverage. Only a metal atom that is added, bare or in a complex, may bond to spectators, and not if one of its ligands is their like. Any other bond to one counts as another species, and so as another step. Whether such a layer would form, or last at a process's temperature, isn't tested here. Each reactant and product is at its lowest found, in a cell of its own with the whole layer.", "the_layer_alone_in_rev-vdW-DF2": {"copies_by_their_bonds": {"O to 2 Si": 9, "O to 1 Mo and 2 Si": 6}, "it_rebuilds_the_face": "It moves atoms of the slab by up to about 1.5 Å."}, "search": "The learned potential PET-MAD began 18 scans and 40 guesses with the bonds half made, tried tops in 112 further arrangements of the spectators, and refined the lowest. A further search put DFT's top on the clean face among the spectators. DFT tried only the lowest few paths, and a lower one may exist. Moves between sites, of the spectators too, are taken to be faster than the step.", "known_errors": ["Against 15 barriers of small molecules on Ru, Rh, Ir and NiAl, derived from measurements (three are those of functionals that match molecular beams, one of them RPBE), the mean absolute error was 0.41 eV (46% of the mean size) in rev-vdW-DF2, 0.50 (55%) in r²SCAN+rVV10, 0.35 (39%) in optB88-vdW and 0.16 (18%) in RPBE. On average rev-vdW-DF2 put the 7 from the gas 0.56 eV (77%) too low, the 5 splittings on the surface 0.29 eV (31%) too low and the 3 recombinations 0.28 eV (22%) too high. In rev-vdW-DF2, 29 differences between them of over 0.2 eV (0.87 on average) were 58% off, and 86% had the right sign. So rev-vdW-DF2 missed our pass mark (0.2 eV and 25%, with differences under 50% off and 85% right in sign). RPBE met it. Trends between faces are barely tested. No measured case had a halogen, a precursor or a large ligand, or was on Mo or a silicide.", "In all 26 whole reactions that were checked against tabulated enthalpies (of metal halides, carbonyls and RuO₄), all four methods put the way from the gaseous precursor to the film too far uphill, by a mean 1.6 to 1.9 eV a molecule (47% to 57% of the mean size). Their spread doesn't show this error, and how it's shared among the steps is unknown.", "That check is of clean faces. Among spectators only two values were checked, water's binding among O on Ru and CO's barrier to burning among O on Rh (with 0.44 of a layer, against the measured 0.5), and the mean absolute error was 0.18 eV (20% of the mean size) in rev-vdW-DF2, 0.33 (37%) in r²SCAN+rVV10, 0.18 (21%) in optB88-vdW and 0.27 (30%) in RPBE. These are too few for a pass.", "A lower arrangement may exist. A fragment that is no step's reactant has seldom had such a start.", "Of 161 random states and tops on covered faces, a search twice as long from another seed found one lower by over 0.1 eV for 29 (18%), by 1.12 eV at most, and only a higher one for 25. It found one for 1 of the 2 that had none.", "In 14 random cases with no spin in the narrower cells, VASP's r²SCAN+rVV10 gave the saddles' heights over their two ends within 0.008 eV of this program's on average (1.0% of their mean size), and 0.04 eV at worst."], "outcome": "The top is a saddle that was converged on DFT's forces, with a negative curvature along its mode. DFT relaxations from its two sides gave the structures before and after it. Those could stop at 0.05 eV/Å, so either may be a shelf and no true minimum.", "top_above_the_reactants_eV": {"covered": {"rev-vdW-DF2": 1.15, "r²SCAN+rVV10": 1.09, "optB88-vdW": 1.2, "RPBE": 1.25, "range": "0.16 eV, 14% of their mean size (0.11 eV without RPBE)"}, "clean": {"rev-vdW-DF2": 1.18, "r²SCAN+rVV10": 1.35, "optB88-vdW": 1.17, "RPBE": 1.38}}, "top_above_the_products_eV": {"covered": {"rev-vdW-DF2": 0.85, "r²SCAN+rVV10": 1.14, "optB88-vdW": 0.75, "RPBE": 0.93, "range": "0.39 eV, 43% of their mean size (0.39 eV without RPBE)"}, "clean": {"rev-vdW-DF2": 0.89, "r²SCAN+rVV10": 0.94, "optB88-vdW": 0.91, "RPBE": 0.97}}, "reaction_energy_eV": {"covered": {"rev-vdW-DF2": 0.31, "r²SCAN+rVV10": -0.04, "optB88-vdW": 0.45, "RPBE": 0.33, "range": "0.49 eV, 173% of their mean size (0.49 eV without RPBE)", "signs": "differ"}, "clean": {"rev-vdW-DF2": 0.28, "r²SCAN+rVV10": 0.42, "optB88-vdW": 0.26, "RPBE": 0.41}}, "rise_of_the_top_from_the_clean_face_eV": {"rev-vdW-DF2": 1.62, "r²SCAN+rVV10": 1.14, "optB88-vdW": 1.69, "RPBE": 1.67, "range": "0.55 eV, 36% of their mean size (0.55 eV without RPBE)", "signs": "agree"}, "rates": {"about": "By transition-state theory, at kT/h over the highest in free energy of the top and the two sides, with no tunnelling, diffusion or count of equivalent paths. Where two fragments meet, a constant is per site, and is to be multiplied by both coverages. The adsorbate's atoms vibrate harmonically on a rigid slab, with imaginary modes and those under 50 cm⁻¹ raised to that, which understates the entropy of what is loosely bound. They leave out the layer's own vibrations and the entropy of its arrangements.", "°C": [200, 300, 400], "forward": {"rev-vdW-DF2_zero_point_change_to_the_top_eV": -0.02, "rev-vdW-DF2_prefactor_over_the_top_at_300_°C_per_s": "5.4e+12", "log10_rate_constant_per_s": {"rev-vdW-DF2": [0.7, 2.8, 4.3], "r²SCAN+rVV10": [1.3, 3.3, 4.7], "optB88-vdW": [0.1, 2.3, 3.9], "RPBE": [-0.4, 1.9, 3.5], "range": [1.7, 1.4, 1.2], "range_without_RPBE": [1.2, 1.0, 0.8]}}, "backward": {"rev-vdW-DF2_zero_point_change_to_the_top_eV": -0.04, "rev-vdW-DF2_prefactor_over_the_top_at_300_°C_per_s": "1.2e+13", "log10_rate_constant_per_s": {"rev-vdW-DF2": [4.4, 6.0, 7.1], "r²SCAN+rVV10": [1.3, 3.4, 4.9], "optB88-vdW": [5.4, 6.8, 7.8], "RPBE": [3.6, 5.3, 6.5], "range": [4.1, 3.4, 2.9], "range_without_RPBE": [4.1, 3.4, 2.9]}}}, "in_rev-vdW-DF2": {"apart": {"MoO2*": "Mo to 2 Mo and 5 Si; O to 1 Si (×2)", "MoO*": "Mo to 2 Mo and 5 Si; O to 1 Si", "O*": "O to 1 Mo and 2 Si"}, "along_the_path": {"before": {"eV_against_the_top_on_the_structures_mesh": -0.59, "parting_Mo1–O3_Å": 2.1, "bonded": "Mo to 2 Mo and 5 Si; O to 1 Si; O to 1 Mo and 1 Si"}, "top": {"eV_against_the_top_on_the_structures_mesh": 0.0, "parting_Mo1–O3_Å": 2.94, "bonded": "Mo to 2 Mo and 5 Si; O to 1 Si; O to 1 Mo and 1 Si"}, "after": {"eV_against_the_top_on_the_structures_mesh": -1.36, "parting_Mo1–O3_Å": 3.68, "bonded": "Mo to 2 Mo and 5 Si; O to 1 Si; O to 1 Mo and 2 Si"}}, "at_the_top": {"bonds_to_the_slab_Å": {"Mo1–Si(s)": [2.46, 2.5, 2.55, 2.69, 3.08], "Mo1–Mo(s)": [3.24, 3.27], "O2–Si(s)": [1.68], "O3–Si(s)": [1.66], "O3–Mo(s)": [2.13]}, "own_bonds_Å": {"Mo1–O2": 1.9}, "bader_charge_e": -1.96, "bader_charges_e": {"Mo1": 0.7, "O2": -1.29, "O3": -1.37}, "work_function_eV": {"the_layer_alone": 5.82, "with_it": 5.76}, "moment_of_the_cell_μB": 0.23, "wavenumbers_cm-1": "87i 127 166 211 253 403 514 632 682", "to_the_nearest_spectators_Å": ["O3–O(l) 2.46", "O2–O(l) 2.68", "O3–O(l) 2.70"], "structure_Å": "Mo1 0.00 0.00 0.09; O2 -1.52 0.75 0.95; O3 2.23 -1.91 -0.15; Si(s) 0.09 0.13 -2.46; Mo(s) -0.84 2.53 -1.82; Mo(s) 2.47 -0.71 -1.90; Si(s) 1.93 1.56 -0.94; Si(s) -1.50 -1.38 -1.30; Si(s) -2.45 1.87 0.11; Si(s) 0.65 -2.36 -0.42; O(l) 4.24 -0.55 -0.54; O(l) -2.48 3.25 1.04; O(l) 0.54 -4.02 -0.08"}}, "doubts": ["Some of these results are doubtful; see the notes after them."], "notes_on_the_results": {"doubts": ["MoO2*, with the layer, moves an atom of the slab by about 1.83 Å, so it doesn't simply lie on the face as that was cut.", "MoO*, with the layer, moves an atom of the slab by about 1.77 Å, so it doesn't simply lie on the face as that was cut.", "MoO* has an atom of Mo sunk below the slab's outer ones, and lies 0.14 eV in rev-vdW-DF2 under its lowest pose without that. Sites under a face weren't sought, so another face's or fragment's may have been missed.", "O*, with the layer, moves an atom of the slab by about 1.58 Å, so it doesn't simply lie on the face as that was cut.", "The top, with the layer, moves an atom of the slab by about 1.86 Å, so it doesn't simply lie on the face as that was cut."]}, "run_times": ["a search for a fragment's layers with the learned potential PET-MAD (105 atoms): 2,355 s on 16 vCPUs (AMD EPYC).", "anneals by molecular dynamics, and relaxations with a learned potential, and not DFT (99 atoms): 109 s on one shared H100.", "relaxations with a learned potential, and not DFT (99 atoms): 1 s on one shared H100.", "rev-vdW-DF2 relaxation of a slab in our DFT code, 5 runs (99 atoms): 56 to 125 s each on 16 vCPUs (AMD EPYC).", "rev-vdW-DF2 single point on a slab in our DFT code, with a search for lower electronic states, 3 runs (99 to 102 atoms): 24 to 1,325 s each on 16 vCPUs (AMD EPYC, Intel Xeon).", "a search for a fragment's poses with the learned potential PET-MAD (87 atoms): 729 s on 16 vCPUs (AMD EPYC).", "a search for a step's saddles with the learned potential PET-MAD, 3 runs (87 to 102 atoms): 940 to 1,870 s each on 16 vCPUs (AMD EPYC, Intel Xeon).", "a search for a fragment's poses among spectators with the learned potential PET-MAD (102 atoms): 560 s on 16 vCPUs (Intel Xeon).", "rev-vdW-DF2 search for a saddle and its ends in our DFT code, with the learned potential PET-MAD choosing the steps, 2 runs (102 atoms): 720 to 3,098 s each on 16 vCPUs (AMD EPYC).", "r²SCAN+rVV10 single point on a slab in our DFT code, with a search for lower electronic states (99 atoms): 122 s on 16 vCPUs (AMD EPYC).", "optB88-vdW single point on a slab in our DFT code, with a search for lower electronic states (99 atoms): 39 s on 16 vCPUs (AMD EPYC).", "RPBE single point on a slab in our DFT code, with a search for lower electronic states (99 atoms): 28 s on 16 vCPUs (AMD EPYC).", "r²SCAN+rVV10 single point on a slab in our DFT code, with a search for lower electronic states (102 atoms): 599 s on 32 vCPUs (Intel Xeon).", "optB88-vdW single point on a slab in our DFT code, with a search for lower electronic states (102 atoms): 493 s on 32 vCPUs (Intel Xeon).", "RPBE single point on a slab in our DFT code, with a search for lower electronic states (102 atoms): 321 s on 32 vCPUs (Intel Xeon).", "rev-vdW-DF2 force constants of an adsorbate by finite differences in our DFT code (102 atoms): 506 s on 16 vCPUs (Intel Xeon)."]}